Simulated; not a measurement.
{"formula": "Na6O(PO4)I", "space_group": "F-43m", "property": "Bader charges", "method": {"name": "r²SCAN, with Bader's analysis of the density", "program": "our DFT code", "known_error": "In our tests on over 100 crystals, our DFT code's and VASP's mean charges of an element differed by 0.01 e in the median, and by about 0.3 e at most, in perchlorates, where our DFT code's match a calculation with all the electrons."}, "notes": ["A Bader charge is not an oxidation state: in a salt it's usually smaller, and in an alloy it also counts how the atoms share the space.", "Our own script averages the atoms' charges, and gives any maximum of the density on a bond between two like atoms of a non-metal or metalloid to those atoms.", "The values leave out spin–orbit coupling.", "The remaining notes are on the crystal's structure and ground state.", "The gap in r²SCAN is typically 20 to 30% too narrow, by our tests."], "structure": {"cell": {"a": 9.464}, "sites": [["Na", "24f", 0.2353, 0, 0], ["P", "4c", 0.25, 0.25, 0.25], ["O", "4a", 0, 0, 0], ["O", "16e", 0.3449, 0.3449, 0.3449], ["I", "4d", 0.75, 0.75, 0.75]], "relaxed_in": "r²SCAN", "starting_structure": "a calculated one, made by putting other elements into a structure from the Materials Project or the Crystallography Open Database and relaxing it with the learned potential PET-OMat"}, "values": {"mean_charges_e": {"Na": 0.86, "P": 3.84, "O": -1.63, "I": -0.86}, "mean_basin_volumes_Å3": {"Na": 9.3, "P": 2.9, "O": 19.6, "I": 52.9}}, "ground_state": {"method": "r²SCAN", "program": "our DFT code", "energy_above_hull_meV_per_atom": 9, "magnetic_order": "none"}, "run_times": {"this_property": ["Our DFT code, r²SCAN single point with Bader charges (13 atoms, 6×6×6 k-mesh): 34 s on 4 vCPUs (Intel Xeon)."]}}